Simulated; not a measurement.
{"formula": "Na2CeTbSe4", "space_group": "P2/m", "property": "effective masses", "method": {"name": "r²SCAN+rVV10 without spin–orbit coupling or phonons, as the bare bands' conductivity masses, averaged over each edge's carriers at 300 K", "program": "Our DFT code and BoltzTraP2 26.3.1", "known_error": "We have no test on magnets or on bands as narrow as its holes', whose masses depend strongly on the functional, and whose real carriers often hop as small polarons."}, "notes": ["A carrier's mass is the harmonic mean over directions.", "The distance to the next band is the least at one k-point, among the states within 0.1 eV of the edge.", "A density-of-states mass is that of one band with both spins which would hold as many carriers.", "Real 4f levels, which are left out, can lie within the gap, and then take the place of a band edge.", "The moments are held in their order, which a real crystal may have lost at 300 K. Another order, even of nearly the same energy, can halve or double a heavy mass.", "Values are capped at 50 mₑ. A heavier mass is only rough, and the interpolation's noise can make it far too light.", "Coordinates of k are in the reciprocal axes of the conventional cell.", "The remaining notes are on the crystal's structure and ground state.", "Tb is calculated as trivalent, with its 4f electrons held in the core, so their moment and levels are left out. Its PAW file is pslibrary's, regenerated with an added f projector that was set by agreement with VASP.", "r²SCAN leaves the 4f electron of trivalent Ce at the Fermi level, which can make an insulator a metal. A partly filled 4f shell has several states in r²SCAN, and a calculation can end in one that is up to 0.1 eV per atom above the lowest.", "Beside the open 4f shell of trivalent Ce, Eu or Yb, the gap in r²SCAN+rVV10 usually opens at the 4f levels, and was 4 to 8 times too narrow in our tests on five oxides.", "r²SCAN+rVV10 can choose the wrong magnetic order, or give one to a crystal that really has none."], "caution": "Some of these results are doubtful; see the notes after them.", "values": {"electron_mass_mₑ": 0.81, "electron_masses_by_direction_mₑ": {"at 9° from the normal to the bc plane": 0.75, "along b": 0.8, "at 9° from c": 0.89}, "electron_density_of_states_mass_mₑ": 0.64, "effective_density_of_conduction_states_at_300_K_per_cm3": 1.3e+19, "conduction_bottom_at": "zone-boundary point k = (0.5, 0.5, −0.5)", "distance_to_the_next_conduction_band_of_its_spin_eV": 0.03, "distance_to_the_conduction_bottom_of_the_other_spin_eV": 0.09, "hole_mass_mₑ": "over 50", "hole_masses_by_direction_mₑ": {"along b": 20, "at 3° from c": "over 50", "at 3° from the normal to the bc plane": "over 50"}, "hole_density_of_states_mass_mₑ": 15, "effective_density_of_valence_states_at_300_K_per_cm3": 1.5e+21, "valence_top_at": "zone-boundary point k = (0.5, 0.5, 0)", "distance_to_the_next_valence_band_of_its_spin_eV": 1.52, "distance_to_the_valence_top_of_the_other_spin_eV": 1.54}, "structure": {"cell": {"a": 7.298, "b": 4.208, "c": 7.274, "beta": 109.49}, "sites": [["Na", "1a", 0, 0, 0], ["Na", "1e", 0.5, 0.5, 0], ["Ce", "1f", 0, 0.5, 0.5], ["Tb", "1g", 0.5, 0, 0.5], ["Se", "2m", 0.2545, 0, 0.7388], ["Se", "2n", 0.2625, 0.5, 0.265]], "relaxed_in": "r²SCAN+rVV10", "starting_structure": "a calculated one from the Alexandria database"}, "ground_state": {"method": "r²SCAN+rVV10", "program": "our DFT code", "energy_above_hull_meV_per_atom": 5, "magnetic_order_without_the_4f_moments_of_Tb": "ferromagnetic", "kind_of_order_is_decided_in_this_method": false}, "notes_on_the_results": {"notes": ["The valence band comes within 0.02 eV of its top at the zone-boundary point k = (0.5, 0.5, −0.5) too.", "Holes, whose edge lies at the zone-boundary point k = (0.5, 0.5, 0): 20.4 mₑ along b, 380 at 3° from c and 2300 at 3° from the normal to the bc plane, with a harmonic mean of 58. Their band comes within 0.02 eV of that edge at the zone-boundary point k = (0.5, 0.5, −0.5), where the gap counts as direct. Their density-of-states mass, that of one band with both spins which would hold as many carriers as all their valleys do, is 15.0 mₑ. At the edge's own wavevector, the next band of its spin lies 1.96 eV lower. Among the states within 0.1 eV of the edge, that vertical distance falls to about 1.52 eV. The other spin's edge lies about 1.54 eV lower.", "HSE06 puts the valence top at Γ, so the holes' masses may differ from these.", "The gap of these bands, 0.74 eV, is well under HSE06's, 2.69, so their edges may be other states than the real ones, or have other shapes.", "The conduction band may be cerium's 4f, which r²SCAN misplaces.", "The remaining notes are on the crystal's structure and ground state.", "The magnetic order is undecided, since the lowest states are too close to rank with confidence."]}, "run_times": {"this_property": ["Our DFT code, r²SCAN+rVV10 single point with band energies, 6 runs (8 atoms, 200 k-points, spin-polarised): from 32 s to 81 s (both of those: bands at 320 k-points) on 16 vCPUs, summing to 6.0 min.", "BoltzTraP2, band interpolation and Boltzmann transport (8 atoms, 8 bands, 595 irreducible k-points): 30 s on 4 vCPUs (Intel Xeon).", "Together these used 98 vCPU-minutes."]}}